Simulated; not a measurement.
{"formula": "TbErAg2Se4", "space_group": "Cmm2", "property": "point defect", "of": {"defect": "interstitial H"}, "method": {"name": "HSE06 supercell at one k-point, with the atoms held where r²SCAN left them after a search in PBEsol, and corrected for its size", "program": "VASP 6.6.1, with our DFT code for the band gap and the permittivities, and pydefect 0.10.1 for the correction", "known_error": "Hydrogen's levels were 0.09 eV from measured ones on average in eight semiconductors."}, "notes": ["Charges from +1 to −1 were calculated, in a supercell of 48 atoms whose images lie 9.6 Å apart. There, at one mean-value k-point, away from Γ, VASP relaxed 13 defect structures with PBEsol, and then, with r²SCAN, the best at each charge that the defect held. A relaxation stops, often at its first step in the second functional, once it is predicted to gain under 4 meV more in the first or 8 meV in the second, and that gain is counted. One that runs out of steps may have up to 50 meV left. The size correction (after Kumagai and Oba) uses a static permittivity of 17.3 to 17.9 by axis.", "Only its likeliest places were calculated, so a lower one may have been missed. Only the nearest neighbours are listed, so longer bonds may be left out.", "The remaining notes are on the crystal's structure and ground state.", "Tb and Er are calculated as trivalent, with their 4f electrons held in the core, so those moments and levels are left out. Their PAW files are pslibrary's, regenerated with an added f projector that was set by agreement with VASP.", "r²SCAN puts Cu's and Ag's filled d levels too high, so such a compound's gap is typically 0.6 to 1.1 eV too narrow, and can close."], "caution": "Some of these results are doubtful; see the notes after them.", "values": {"host_band_gap_eV": 1.82, "stable_charges": null, "transition_levels": [{"charges": "+1/-1", "above_valence_band_eV": null, "below_conduction_band_eV": null}]}, "structure": {"cell": {"a": 9.553, "b": 9.552, "c": 4.262}, "sites": [["Ag", "4c", 0.25, 0.25, 0], ["Tb", "2a", 0, 0, 0.2108], ["Er", "2b", 0, 0.5, 0.7845], ["Se", "4d", 0.204, 0, 0.7191], ["Se", "4e", 0, 0.3005, 0.2757]], "relaxed_in": "r²SCAN", "starting_structure": "a calculated one from the Open Quantum Materials Database"}, "ground_state": {"method": "r²SCAN", "program": "our DFT code", "energy_above_hull_meV_per_atom": 0, "magnetic_order_without_4f_moments": "none"}, "notes_on_the_results": {"notes": ["VASP then ran HSE06 on two of the defect's structures and on the perfect cell, with the atoms held. Those are the states that were stable in r²SCAN or might become so, and the hybrid hasn't tested any other charge. The valence-band top is the perfect cell's highest level, moved by r²SCAN's step from its k-point to the true top, and the gap of 1.8 eV is HSE06's by our DFT code. The 4f electrons of Tb and Er are held in the core, so any band edge, level or trapping that they would bring is left out.", "As the Fermi level rises through the gap, the defect's charge seems to go from +1 to −1. (+1/−1) isn't settled: at a charge of 0, the search for a trapped electron found only one that has at most a quarter of its orbital on any one atom, and whose depth this method can't give. Such a carrier can still be a small polaron that one atom shares with its neighbours. By r²SCAN or r²SCAN+rVV10, with the self-interaction taken out, most that we examined had over two thirds of their orbital on seven atoms. Whatever that state's energy, the charges +1 and −1 cross 1.07 eV above the valence-band top and 0.75 eV below the conduction-band bottom, so the donor level is at least that deep. The charge of −1 may not be stable at all, since the state at a charge of 0 may lie lower.", "Counting from the valence-band top, the study from r²SCAN's energies, in the same gap, has (+1/−1) unsettled at 1.05 eV.", "At a charge of +1, it has 1 Se at 1.54 Å, and one Ag atom has moved 0.8 Å away from it. At a charge of −1, it has 2 Tb at 2.09 Å and 2 Se at 2.51 Å."]}, "run_times": {"this_property": ["Our DFT code, r²SCAN single point (8 atoms, 48 k-points): 22 s on 4 vCPUs (Intel Xeon).", "Our DFT code, HSE06 single point with band energies (8 atoms, 105 k-points, bands at 3 k-points): 94 s on 16 vCPUs (AMD EPYC).", "Our DFT code, r²SCAN single point with band energies (8 atoms, 108 k-points, bands at 4 k-points): 29 s on 4 vCPUs (Intel Xeon).", "Our DFT code, r²SCAN DFPT Γ-point phonons, permittivity and Born charges with their ground state (8 atoms, 128 k-points, 1,024-point k-mesh for the field's response in a reduced basis): 8.3 min on 16 vCPUs (Intel Xeon).", "pydefect, finite-size charge corrections, 21 runs: 2 to 3 s each on 4 vCPUs, summing to 44 s.", "Its runs, timed or not, include those on the perfect crystal, and the semilocal search for the defect's structures."]}}